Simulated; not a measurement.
{"formula": "Ce4ThO9", "space_group": "I-4", "property": "plasma frequency and Fermi velocity", "method": {"name": "r²SCAN+U (U = 1 eV on Ce)", "program": "The DFT code and BoltzTraP2 26.3.1", "known_error": "In our tests on 28 metals, its plasma frequencies missed the measured ones by 13% in the median and were mostly too high, most of all in the magnets Fe and FeSn, at 1.7 and 2.6 times the measured."}, "notes": ["BoltzTraP2 interpolated the bands from 395 irreducible k-points. The sums over the Fermi surface are at 300 K, without spin–orbit coupling. The plasma frequency is Drude's, unscreened. All electrons are taken to have one mean free path λ, which isn't calculated. Correlations that make electrons heavier are left out.", "These figures depend on the U, and this method can leave a real Mott insulator metallic.", "These are the figures of the magnetic order that is given, and can change much with that order.", "Where Ce's 4f states lie at the Fermi level, their correlation can make the real velocity and plasma frequency far lower.", "The remaining notes are on the crystal's structure and ground state.", "r²SCAN+U can choose the wrong magnetic order, or give one to a crystal that really has none."], "caution": "Some of these results are doubtful; see the notes after them.", "values": {"plasma_frequency_eV": 0.21, "rms_fermi_velocity_1e5_m_per_s": 0.12, "resistivity_times_mean_free_path_1e-16_ohm_m2": 151, "lowest_plasma_frequency_eV": 0.19, "highest_plasma_frequency_eV": 0.22, "resistivity_times_mean_free_path_along_best_axis_1e-16_ohm_m2": 146, "resistivity_times_mean_free_path_along_worst_axis_1e-16_ohm_m2": 162, "spin_polarisation_of_current_percent": 100}, "structure": {"cell": {"a": 8.731, "c": 5.597}, "sites": [["Ce", "8g", 0.1101, 0.2886, 0.475], ["Th", "2a", 0, 0, 0], ["O", "2c", 0, 0.5, 0.25], ["O", "8g", 0.0904, 0.8097, 0.2549], ["O", "8g", 0.0947, 0.7724, 0.7531]], "relaxed_in": "r²SCAN+U (U = 1 eV on Ce)", "starting_structure": "a calculated one from the Alexandria database"}, "ground_state": {"method": "r²SCAN+U", "program": "dft", "energy_above_hull_meV_per_atom": 26, "magnetic_order": "ferromagnetic", "kind_of_order_is_decided_in_this_method": false}, "notes_on_the_results": {"notes": ["The plasma frequency is 0.22 eV in the ab plane and 0.19 along c, with a root mean square of 0.21.", "The resistivity times λ is 146 × 10⁻¹⁶ Ω m² in the ab plane and 162 along c, with a harmonic mean of 151.", "The mean plasma frequency is 0.21 eV for the majority spin and 0.00 eV for the minority spin, which add in squares. In these sums the two spins have 1.77 and 0.00 states per eV and atom. With one relaxation time, the current's spin polarisation is 100%, in favour of the majority spin.", "A plasma frequency under 0.2 eV may be mostly the k-mesh's noise.", "The remaining notes are on the crystal's structure and ground state.", "One compound that might be among its lowest competing phases, Ce₁₆O₂₇ (from the Materials Project, space group P1, with 86 atoms in its primitive cell), went uncalculated, so the energy above the hull may be too low.", "The magnetic order is undecided, since the lowest states are too close to rank with confidence.", "The ground state's Fermi level lies about 0.1 eV above a gap of about 2.2 eV, with 2 electrons between them for every 14 atoms, and less than 0.1 eV below a gap of about 0.9 eV, with 2 holes between them for every 14 atoms.", "The crystal comes out as a metal with its U, which suits insulators: a U favours moments, and an order of charges or orbitals that would open a gap can be missed."]}, "run_times": {"this_property": ["r²SCAN+U single point with band energies, 5 runs (14 atoms, 384 k-points, spin-polarised): from 81 s (bands at 56 k-points) to 3.4 min (bands at 320 k-points) on 16 vCPUs (Intel Xeon), summing to 12 min.", "BoltzTraP2, band interpolation and Boltzmann transport, 3 runs (14 atoms, 4 bands): from 3 s (56 irreducible k-points) to 4 s (395 irreducible k-points) on 4 vCPUs (AMD EPYC), summing to 10 s.", "Together these used 3.3 vCPU-hours."]}}